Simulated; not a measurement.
{"formula": "Ag2MgO4", "space_group": "I4_1/a", "property": "surface energy and band edges", "of": {"face": "(1 0 1)", "terminations": ["half a plane of O, with O at 0.54 Å and Mg at 0.69 Å beneath it as cut", "half a plane of O, with Ag3O2 at 1.15 Å beneath it as cut"]}, "method": {"name": "r²SCAN on a slab", "program": "dft"}, "notes": ["The cut leaves half of one plane on each side, and a face that ends in a whole plane can have very different values.", "The cut breaks 9.2 Ag–O (1.99 to 2.01 Å) and 9.2 Mg–O (2.15 to 2.52 Å) bonds per nm², for the two new faces together.", "The slab's two sides differ, so its energy and stress are their means, and any pair of numbers is in the order of the terminations.", "The slab is bare and stoichiometric. A learned potential (PET-OMat) chose its cut.", "The remaining notes are on the crystal's structure and ground state.", "In our tests on oxides and fluorides of Cu or Ag that is beyond divalent, the gap in r²SCAN was typically 45 to 65% narrower than HSE06's, which may itself be too wide."], "caution": "Some of these results are doubtful; see the notes after them.", "values": {"mean_surface_energy_J_per_m2": null, "ionisation_energy_eV": null, "electron_affinity_eV": null}, "structure": {"origin_choice": 2, "cell": {"a": 5.626, "c": 10.077}, "sites": [["Ag", "8c", 0, 0, 0], ["Mg", "4b", 0, 0.25, 0.625], ["O", "16f", 0.1757, 0.0654, 0.8303]], "relaxed_in": "r²SCAN", "starting_structure": "a calculated one from the Alexandria database", "slab": {"atoms": 140, "thickness_A": 24.6, "surface_cell": {"a": 6.42, "b": 10.22, "gamma": 98.4}}}, "ground_state": {"method": "r²SCAN", "program": "dft", "energy_above_hull_meV_per_atom": 88, "magnetic_order": "none"}, "notes_on_the_results": {"notes": ["As cut, the slab has an electric field inside, from a polar cut or from charge that passes between its sides, and it wasn't relaxed. Another termination of this face needn't have one. Such a field tilts a slab's levels, and makes its energy depend on its thickness. So its figures are unreliable, and none is given as a value."], "on_the_method": {"known_error": "None applies, since it gives no value."}}, "run_times": {"this_property": ["The learned potential PET-OMat, first guess at the structure, which DFT may not use (14 atoms): 10 s on 4 vCPUs (AMD EPYC).", "The learned potential PET-OMat, screening and relaxations of candidate slabs, 3 runs (at most 128 atoms): from 2.6 min (1 face) to 8.9 min (12 faces) on 16 vCPUs (AMD EPYC), summing to 14 min.", "r²SCAN single point, 25 runs: from 8 s (28 atoms, 40 k-points) to 11 min (140 atoms, 54 k-points, cell with vacuum) on 16 vCPUs (AMD EPYC), summing to 85 min.", "r²SCAN single point, 3 runs: from 13 s (14 atoms, 80 k-points) to 22 s (28 atoms, 40 k-points) on 4 vCPUs (AMD EPYC), summing to 49 s.", "r²SCAN relaxation in a fixed cell, 10 runs (cell with vacuum): from 48 s (84 atoms, 6 k-points, 6 steps) to 14 min (140 atoms, 28 k-points, 10 steps) on 16 vCPUs (AMD EPYC), summing to 42 min.", "r²SCAN single point with band energies, 2 runs (112 atoms, 54 k-points, bands at 17 k-points, cell with vacuum): 7.0 to 8.1 min each on 16 vCPUs (AMD EPYC).", "r²SCAN single point with band energies, 2 runs (14 atoms, bands at 1 k-point): 7 s (4×4×4 k-mesh) and 8 s (5×5×5 k-mesh) on 4 vCPUs (AMD EPYC).", "HSE06 single point with band energies (14 atoms, 5×5×5 k-mesh, bands at 1 k-point): 27 s on 16 vCPUs (AMD EPYC).", "HSE06 single point, 2 runs (70 atoms, 8 k-points, cell with vacuum): 5.5 to 6.1 min each on 16 vCPUs (AMD EPYC).", "Together these used 45 vCPU-hours.", "These runs were for 6 cuts of its faces together."]}}